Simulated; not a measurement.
{"formula": "Tl2PuBr2Cl4", "space_group": "C2/m", "property": "relaxed structure and formation energy", "method": {"name": "r²SCAN+rVV10", "program": "dft", "known_error": "On compounds of Pa to Cm in our tests, with or without rVV10, it missed over 50 measured formation enthalpies by 0.07 to 0.08 eV per atom and 147 volumes by 2.2% on average."}, "notes": ["A learned potential took the relaxation's first steps, and DFT finished it. No distortion of lower symmetry was looked for, except any that an order of spins or orbitals brings, so the crystal may be unstable against one.", "The values with spin–orbit coupling rest on a further run, with no atom moved and the spins started along c. All the others leave it out. With Pa to Cm we haven't tested the coupling's effect on the formation energy against measurement, and it can differ much between functionals and between programs.", "The hull is built from a list of measured and predicted phases of these elements, in the same method. Most of those were relaxed by a learned potential and then loosely by DFT, which in a few left the potential's cell as it was.", "In our tests the cohesive energies of Th to Cm missed by up to 1 eV per atom.", "Without spin–orbit coupling, which lowers free atoms of Tl, Pb, Bi and Po, the cohesive energy is too high.", "The density takes Pu's mass number as 244.", "Our list of phases has no other structure of this formula, so none was compared.", "A partly filled 5f shell has several states in r²SCAN, and a calculation can end in one that is up to 0.1 eV per atom above the lowest, with another gap and another ranking of the magnetic orders.", "The moments on plutonium are the spins alone, without the orbital moment, which opposes the spin and is usually as large or larger. The real moments on plutonium, and their order, may be quite different, or they may vanish.", "Plutonium has no stable isotope, so this crystal is radioactive.", "r²SCAN+rVV10 can choose the wrong magnetic order, or give one to a crystal that really has none."], "caution": "Some of these results are doubtful; see the notes after them.", "structure": {"cell": {"a": 13.249, "b": 7.069, "c": 7.339, "beta": 126.68}, "sites": [["Tl", "4i", 0.2353, 0, 0.7668], ["Pu", "2a", 0, 0, 0], ["Br", "4i", 0.2565, 0, 0.3311], ["Cl", "8j", 0.0386, 0.2504, 0.7901]], "relaxed_in": "r²SCAN+rVV10", "before_relaxation": {"source": "a calculated one from the Alexandria database", "space_group": "C2/m", "cell": {"a": 13.206, "b": 7.398, "c": 7.659, "beta": 120.03}, "sites": [["Tl", "4i", 0.255, 0, 0.7858], ["Pu", "2a", 0, 0, 0], ["Br", "4i", 0.2274, 0, 0.3223], ["Cl", "8j", 0.0609, 0.2459, 0.8279]]}}, "values": {"formation_energy_eV_per_atom": -1.627, "energy_above_hull_meV_per_atom": 16, "cohesive_energy_eV_per_atom": 3.47, "band_gap_eV": 1.03, "gap_is_direct": false, "least_direct_gap_eV": 1.14, "density_g_per_cm3": 5.75, "volume_Å3_per_atom": 30.63, "magnetic_order": "ferromagnetic", "kind_of_order_is_decided_in_this_method": false, "net_moment_μB_per_formula_unit": 4.0, "formation_energy_with_spin_orbit_eV_per_atom": -1.598, "band_gap_with_spin_orbit_eV": 1.0, "dimensions_of_bonding": 3, "is_polar": false, "nearest_neighbours_Å": {"Pu–Cl": 2.59, "Pu–Br": 2.75, "Tl–Cl": 3.24}, "neighbours": {"Tl": "4 Cl (2 at 3.24 and 2 at 3.32 Å) and 1 Br at 3.37 Å [2 more Br at 3.62 Å]", "Pu": "4 Cl at 2.59 Å and 2 Br at 2.75 Å [PuCl₄Br₂ octahedron, angles 86 to 94°]", "Br": "1 Pu at 2.75 Å and 1 Tl at 3.37 Å", "Cl": "1 Pu at 2.59 Å and 2 Tl at 3.24 and 3.32 Å"}, "lowest_mixture_of_other_formulas": [{"formula": "Tl2PuCl5", "space_group": "Pnma", "share_of_atoms": 0.444, "formation_energy_eV_per_atom": -1.904, "structure_is_from": "Alexandria"}, {"formula": "PuCl3", "space_group": "P6_3/m", "share_of_atoms": 0.222, "formation_energy_eV_per_atom": -2.514, "structure_is_from": "the Materials Project"}, {"formula": "Tl2Br3", "space_group": "C2/c", "share_of_atoms": 0.185, "formation_energy_eV_per_atom": -0.826, "structure_is_from": "the Materials Project"}, {"formula": "TlBr3", "space_group": "C2/m", "share_of_atoms": 0.148, "formation_energy_eV_per_atom": -0.577, "structure_is_by_analogy": true}], "energy_above_that_mixture_meV_per_atom": 16}, "notes_on_the_results": {"notes": ["Through its 1 Br and 4 Cl, Tl shares edges with 2 Tl and 1 Pu, and corners with 3 Pu. Through its 2 Br and 4 Cl, Pu shares edges with 2 Tl, and corners with 6 Tl.", "The formation energy is relative to hcp Tl, distorted δ-Pu (not its usual form, antiferromagnetic in r²SCAN+rVV10, unlike the real metal), solid Br₂ and Cl₂ molecules.", "The magnetic order is undecided, since the lowest states are too close to rank with confidence. The spins lie 7.1 Å or more apart and hardly couple, so they would be paramagnetic at all but the lowest temperatures.", "The gap depends on the order: in r²SCAN+rVV10 and on the same k-points, another state, with opposed spins and no net moment, has a gap that is 0.06 eV wider.", "The band gap is indirect, from Γ to the zone-boundary point k = (1, 0, −0.5). Both edges of the gap belong to the majority spin. The least direct gap within one spin lies at a point near k = (0.48, 0.03, −0.23). r²SCAN puts the filled 5f levels of plutonium too high and the empty ones too low, so the real gap may be much wider than r²SCAN's, as it was by 1.5 to 2 eV in our tests of three dioxides. Here k is in the reciprocal axes of the conventional cell."]}, "run_times": {"relaxation_and_ground_state": ["The learned potential PET-OMat, first guess at the structure, which DFT may not use (9 atoms): 7 s on 4 vCPUs (Intel Xeon).", "r²SCAN+rVV10 single point, 9 runs (spin-polarised): from 31 s (9 atoms, 3×3×3 k-mesh, light settings) to 2.2 min (9 atoms, 3×3×3 k-mesh) on 4 vCPUs (Intel Xeon), summing to 9.4 min.", "r²SCAN+rVV10 single point, 8 runs (spin-polarised, light settings): from 19 s (18 atoms, 16 k-points) to 72 s (18 atoms, 36 k-points) on 16 vCPUs (Intel Xeon), summing to 5.5 min.", "r²SCAN+rVV10 relaxation, 5 runs (spin-polarised): from 57 s (9 atoms, 36 k-points, 3 steps) to 3.2 min (9 atoms, 3×3×3 k-mesh, 15 steps) on 16 vCPUs (Intel Xeon), summing to 9.7 min.", "r²SCAN+rVV10 single point with band energies, 3 runs (9 atoms, 144 k-points, spin-polarised): from 31 s (bands at 42 k-points) to 56 s (bands at 10 k-points) on 16 vCPUs (Intel Xeon), summing to 2.2 min.", "r²SCAN+rVV10 single point with band energies (9 atoms, 3×3×3 k-mesh, bands at 14 k-points, spin-polarised): 59 s on 4 vCPUs (Intel Xeon).", "r²SCAN+rVV10+SOC single point with band energies (9 atoms, 3×3×3 k-mesh, bands at 14 k-points): 1.7 min on 16 vCPUs (Intel Xeon).", "Together these used 5.8 vCPU-hours."]}}